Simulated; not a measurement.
{"formula": "Ti3AtCl7", "space_group": "Cm", "property": "band gap", "method": {"name": "HSE06, without phonons or spin–orbit coupling, but for the values that name the coupling", "program": "dft", "known_error": "In our tests on 44 magnetic insulators of 3d metals, HSE06 missed the measured gap, mostly an edge of absorption, by 0.7 eV on average, and was usually too wide."}, "notes": ["The least direct gap is taken within one spin.", "HSE06's band edges were sought on its k-mesh, at points where the ground state's bands lie at or near their edges, and where its own levels pointed to a narrower gap. So a place that symmetry doesn't fix is usually taken from those bands, and is only rough.", "HSE06 can hold up moments and open a false gap in a compound that is really a metal, as many with one d electron or a mixed valence are.", "That is with the moments along c, and is only an estimate, since a magnet's band edges may be other states in the two methods.", "Coordinates of k are in the reciprocal axes of the conventional cell.", "The remaining notes are on the crystal's structure and ground state.", "Nearly all the compounds of At from which the hull is built are copies of like elements' compounds, so a missing competing phase is likelier than usual.", "Spin–orbit coupling, left out unless a result names it, is strong in At. In our r²SCAN tests it raised four astatides' formation energies by 0.2 eV per At atom, lowered KAtF₄'s by as much, and narrowed the astatides' gaps by up to 0.9 eV.", "r²SCAN+U+rVV10 can choose the wrong magnetic order, or give one to a crystal that really has none.", "A U can give moments to a compound with one d electron that really has none, as it does the metal SrVO₃, and VO₂, whose ions really pair.", "With a U, an order of the d orbitals can distort a crystal far more than it really does."], "caution": "The crystal's structure or ground state is in some doubt; see the notes after the results.", "structure": {"cell": {"a": 12.753, "b": 7.141, "c": 6.438, "beta": 91.78}, "sites": [["Ti", "2a", 0, 0, 0], ["Ti", "4b", 0.2431, 0.2633, 0.9927], ["At", "2a", 0.8382, 0, 0.3119], ["Cl", "2a", 0.1553, 0, 0.7659], ["Cl", "2a", 0.3143, 0, 0.1968], ["Cl", "2a", 0.6639, 0, 0.767], ["Cl", "4b", 0.0834, 0.2459, 0.2007], ["Cl", "4b", 0.4082, 0.2611, 0.7961]], "relaxed_in": "r²SCAN+U+rVV10 (U = 1.4 eV on Ti)", "starting_structure": "a guess, made by putting other elements into another crystal's structure, with its cell estimated from like compounds, by learned potentials and a fit to DFT's volumes"}, "values": {"band_gap_eV": 1.21, "gap_type": "between opposite spins", "valence_top_at": "zone-boundary point k = (0.5, 0.5, 0)", "conduction_bottom_at": "zone-boundary point k = (0, 0, 0.5)", "least_direct_gap_eV": 1.29, "least_direct_gap_at": "near k = (0.02, 0.52, −0.01)", "band_gap_with_spin_orbit_eV": 1.21, "sizes_of_the_largest_moments_within_atomic_spheres_μB": {"Ti": 1.14}}, "ground_state": {"method": "r²SCAN+U+rVV10", "program": "dft", "energy_above_hull_meV_per_atom": 9, "band_gap_eV": 0.84, "band_gap_with_spin_orbit_eV": 0.84, "magnetic_order": "ferrimagnetic", "kind_of_order_is_decided_in_this_method": false}, "notes_on_the_results": {"notes": ["The valence top is in the majority spin, and the conduction bottom in the other.", "Spin–orbit coupling doesn't change the gap in r²SCAN+U+rVV10 on this structure, and so is taken not to change HSE06's.", "The coupling changes the ground state's gap by at most a third, and on average narrows its direct gaps by under a third of the least one, so the bands are taken not to be inverted by it.", "The remaining notes are on the crystal's structure and ground state.", "The crystal's relaxation began in space group P3m1 with 11 atoms in the primitive cell, and didn't keep that symmetry.", "The magnetic order is undecided, since the lowest states are too close to rank with confidence.", "Against the structure on which the magnetic orders were first compared, the lowest one's relaxation strains the crystal by up to 2.5% and shifts atoms by up to 0.13 Å."]}, "run_times": {"this_property": ["HSE06 single point with band energies, 2 runs (11 atoms, 30 k-points, bands at 5 k-points, spin-polarised): 88 s to 1.7 min each on 16 vCPUs (Intel Xeon).", "PBEsol+U single point, 2 runs (11 atoms, 9 k-points, spin-polarised): 13 to 17 s each on 4 vCPUs (Intel Xeon).", "PBEsol+U search for the lowest filling of the orbitals (11 atoms, 9 k-points, spin-polarised, light settings): 45 s on 4 vCPUs (Intel Xeon).", "Together these used 56 vCPU-minutes."]}}